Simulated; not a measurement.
{"formula": "LaCo2GeP", "space_group": "I4mm", "property": "magnetic moments under pressure", "method": {"name": "r²SCAN, from cells of slightly less and more volume with the shape and atoms relaxed, at 0 K", "program": "dft", "known_error": "In our tests of r²SCAN on three strongly magnetic metals, the net moment's fall with pressure was within 12% of the measured one in two of them, but three times too small in YFe₂, and in 29 crystals whose d ln m/d ln V was 1 or more, another meta-GGA found no magnetic order in half, and typically differed by a factor of two in the rest."}, "notes": ["The remaining notes are on the crystal's structure and ground state.", "r²SCAN can give a metal moments that are too large, or that the real one lacks, and can choose the wrong order."], "values": {"log_moment_slope_with_log_volume": 0.97, "hydrostatic_bulk_modulus_GPa": 106}, "structure": {"cell": {"a": 4.034, "c": 10.037}, "sites": [["La", "2a", 0, 0, 0], ["Co", "4b", 0, 0.5, 0.2392], ["Ge", "2a", 0, 0, 0.3585], ["P", "2a", 0, 0, 0.6433]], "relaxed_in": "r²SCAN", "starting_structure": "a calculated one from the Open Quantum Materials Database"}, "ground_state": {"method": "r²SCAN", "program": "dft", "energy_above_hull_meV_per_atom": 0, "magnetic_order": "ferromagnetic"}, "notes_on_the_results": {"notes": ["With 2% less and more volume (steps of 0.02 in ln V), and the shape and atoms relaxed, in the same magnetic order, the pressure changes by +2.24 and −2.01 GPa, which is a bulk modulus of 106 GPa. Each 1% of volume changes a by 0.18% and c by 0.64%.", "The integral of the spin density's size, which is 0.43 μB per atom, changes by −1.98% when squeezed and by +1.91% when stretched, so d ln m/d ln V is 0.97. The net moment changes by −0.045 and +0.041 μB per formula unit."]}, "run_times": {"this_property": ["r²SCAN relaxation in a fixed cell, 5 runs (5 atoms, 1,125 k-points, spin-polarised): from 13 s (2 steps) to 20 s (3 steps) on 16 vCPUs, summing to 83 s."]}}